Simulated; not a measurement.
{"formula": "BeO", "space_group": "P6_3mc", "property": "relaxed structure and ground state", "method": {"name": "r²SCAN0", "program": "dft", "in_general": "The crystal is relaxed with density functional theory in a plane-wave PAW code, using r²SCAN0, a hybrid of r²SCAN with a quarter of exact exchange, with spin. DFT starts from a learned potential's guess (PET-MAD or PET-OMat) where that lies near the starting structure, and from the starting structure too where the guess goes far. A few collinear magnetic orders are tried wherever a moment survives, and the relaxation keeps the starting symmetry unless such an order lowers it. All this is at 0 K, for perfectly ordered crystals, without zero-point energy, spin–orbit coupling, a Hubbard U or long-range dispersion forces. Here r²SCAN relaxes each crystal first and searches its magnetic orders. r²SCAN0 then relaxes it again on a coarser k-mesh, and its energy is corrected to the usual mesh by the change that r²SCAN shows between the two. In HSE06, where we tested it, that leaves an error of about 2 meV per atom in an insulator, and up to 20 in a metal. Where both functionals give a crystal no moments and a gap of over 0.15 eV, and r²SCAN shows that the coarser mesh displaces its structure, that is corrected in the same way."}, "values": {"volume_Å3_per_atom": 6.73, "density_g_per_cm3": 3.09, "formation_energy_eV_per_atom": -3.035, "band_gap_eV": 11.09, "least_direct_gap_eV": 11.09, "magnetic_order": "none"}, "structure": {"cell": {"a": 2.675, "c": 4.342}, "sites": [["Be", "2b", "1/3", "2/3", 0], ["O", "2b", "1/3", "2/3", 0.3779]], "relaxed_in": "r²SCAN0", "starting_structure": "a measured one from the Crystallography Open Database", "before_relaxation": {"space_group": "P6_3mc", "cell": {"a": 2.698, "c": 4.38}, "sites": [["Be", "2b", "1/3", "2/3", 0], ["O", "2b", "1/3", "2/3", 0.378]]}}, "measured": ["Measured at an unlisted temperature: a = 2.698 Å and c = 4.380 Å (Wyckoff, Crystal Structures, volume 1, 1963; COD 9008861). The relaxed volume is 2.5% smaller. In the measured cell, the relaxed fractional coordinates put every atom within 0.01 Å of its measured place."], "notes_on_the_results": {"notes": ["Relaxed BeO: space group P6_3mc, 4 atoms in the primitive cell, 6.73 Å³ per atom, 3.09 g/cm³", "Neighbours: Be has 4 O (3 at 1.63 and 1 at 1.64 Å) [BeO₄ tetrahedron]. O has 4 Be (3 at 1.63 and 1 at 1.64 Å). The shortest Be–Be distance is 2.66 Å.", "Formation energy: −3.035 eV per atom, from hcp Be (space group P6_3/mmc) and O₂ molecules.", "Magnetism: no moments.", "r²SCAN had relaxed the crystal to 6.85 Å³ per atom.", "Band gap (r²SCAN0): 11.09 eV, direct, at Γ. On this structure r²SCAN's gap is 8.74 eV, and direct."]}, "run_times": {"this_calculation": ["r²SCAN single point, 4 runs (4 atoms): from 1 s (144 k-points) to 5 s (486 k-points, spin-polarised) on 4 vCPUs (Intel Xeon), summing to 11 s.", "r²SCAN relaxation (4 atoms, 486 k-points, 5 steps): 2 s on 4 vCPUs (AMD EPYC 9R45).", "r²SCAN0 relaxation (4 atoms, 144 k-points, 4 steps): 7 s on 16 vCPUs (Intel Xeon).", "r²SCAN single point with band energies, 2 runs (4 atoms, 486 k-points): 1 s (bands at 3 k-points) and 2 s (bands at 174 k-points) on 4 vCPUs (Intel Xeon).", "r²SCAN0 single point (4 atoms, 245 k-points): 2 s on 16 vCPUs (Intel Xeon).", "Together these used 3.5 vCPU-minutes."]}}